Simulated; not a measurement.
{"formula": "SrLuAgS3", "space_group": "C2/m", "property": "electric field gradients and quadrupole couplings", "method": {"name": "r²SCAN", "program": "dft", "known_error": "In our tests on 74 crystals, 83 quadrupole couplings of various elements lay typically 10% from the measured ones, and within 25% four times in five, though small ones can be far off."}, "notes": ["The gradients are for atoms at rest. Vzz is the tensor's principal value of largest size. A coupling is the size of eQVzz/h, for the isotope's tabulated quadrupole moment Q (Stone, IAEA, INDC(NDS)-0833, 2021). A site's number counts its element's sites in the structure's order.", "Spin–orbit coupling is left out, which can move the gradients at and beside Lu. In our tests it moved some heavy elements' by next to nothing, and Bi's in Bi₂Se₃ by over half.", "The remaining notes are on the crystal's structure and ground state.", "r²SCAN puts Cu's and Ag's filled d levels too high, so such a compound's gap is typically 0.6 to 1.1 eV too narrow, and can close."], "caution": "Some of these results are doubtful; see the notes after them.", "values": {"sites": {"Ag": {"Vzz_1e21_V_per_m2": -6.82, "asymmetry": 0.02}, "Sr": {"Vzz_1e21_V_per_m2": 2.99, "asymmetry": 0.7, "isotope": "87Sr", "quadrupole_coupling_size_MHz": 22.0, "highest_NQR_line_MHz": 3.52}, "Lu": {"Vzz_1e21_V_per_m2": 2.91, "asymmetry": 0.94, "isotope": "175Lu", "quadrupole_coupling_size_MHz": 246, "highest_NQR_line_MHz": 47.7}, "S1": {"Vzz_1e21_V_per_m2": 8.84, "asymmetry": 0.03, "Vzz_axis": "towards a neighbouring Ag", "isotope": "33S", "quadrupole_coupling_size_MHz": 14.8, "highest_NQR_line_MHz": 7.41}, "S2": {"Vzz_1e21_V_per_m2": -4.25, "asymmetry": 0.35, "Vzz_axis": "at 86° to its shortest bond (to Ag)", "isotope": "33S", "quadrupole_coupling_size_MHz": 7.13, "highest_NQR_line_MHz": 3.64}, "S3": {"Vzz_1e21_V_per_m2": -1.05, "asymmetry": 0.09, "Vzz_axis": "at 28° to its shortest bond (to Lu)", "isotope": "33S", "quadrupole_coupling_size_MHz": 1.76, "highest_NQR_line_MHz": 0.884}, "S4": {"Vzz_1e21_V_per_m2": 2.04, "asymmetry": 0.55, "Vzz_axis": "towards a neighbouring Ag", "isotope": "33S", "quadrupole_coupling_size_MHz": 3.42, "highest_NQR_line_MHz": 1.79}}}, "structure": {"cell": {"a": 17.106, "b": 3.919, "c": 8.338, "beta": 103.43}, "sites": [["Ag", "4i", 0.0202, 0, 0.7123], ["Sr", "4i", 0.3659, 0, 0.9293], ["Lu", "4i", 0.3351, 0, 0.4152], ["S", "2a", 0, 0, 0], ["S", "2d", 0, 0.5, 0.5], ["S", "4i", 0.1732, 0, 0.3656], ["S", "4i", 0.1807, 0, 0.8129]], "relaxed_in": "r²SCAN", "starting_structure": "a calculated one from the Open Quantum Materials Database"}, "ground_state": {"method": "r²SCAN", "program": "dft", "energy_above_hull_meV_per_atom": 13, "magnetic_order": "none"}, "notes_on_the_results": {"notes": ["By Löwdin's projections, S1's p orbital along the axis of Vzz holds 1.56 electrons, and the two across it 1.67 each on average; S2's p orbital along the axis of Vzz holds 1.67 electrons, and the two across it 1.63 each on average; S4's p orbital along the axis of Vzz holds 1.61 electrons, and the two across it 1.62 each on average. These counts move charge from anions to cations, so they compare only between sites with like neighbours, and to about 0.03 electron. In our tests an imbalance of under 0.2 electron followed the gradient poorly.", "Where the asymmetry is near 1, Vzz's sign and axis say little."]}, "run_times": {"this_property": ["r²SCAN single point with electric field gradients (12 atoms, 160 k-points): 53 s on 4 vCPUs (Intel Xeon).", "r²SCAN single point (12 atoms, 160 k-points): 59 s on 4 vCPUs (Intel Xeon).", "Together these used 7.5 vCPU-minutes."]}}